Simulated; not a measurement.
{"formula": "Nb2C", "space_group": "P-3m1", "property": "relaxed structure and formation energy", "method": {"name": "r²SCAN", "program": "dft", "known_error": "On alloys and other crystals with few anions or none in our tests, it missed measured formation enthalpies by 0.05 eV per atom and volumes by 1.5% on average. Its competing phases and elements may have used any of our builds. Put on one zero, their energies agreed within 0.13 meV per atom in nine of ten, but about one magnetic run in fifty ended in another state."}, "notes": ["A learned potential took the relaxation's first steps, and DFT finished it. No distortion of lower symmetry was looked for, except any that an order of spins or orbitals brings, so the crystal may be unstable against one.", "The hull is built from a list of measured and predicted phases of these elements, in the same method. Most of those were relaxed by a learned potential and then loosely by DFT, which in a few left the potential's cell as it was.", "In our tests the cohesive energies of 22 transition metals missed by 0.4 eV per atom on average, and a compound carries its elements' errors in proportion.", "The states at the Fermi level are averaged over about 0.1 eV.", "The formation energy is relative to bcc Nb and graphite.", "A real form can lie above another if it is made at high pressure or temperature. DFT can also misrank two forms, as r²SCAN puts rutile above anatase, and hcp Co above bcc."], "structure": {"cell": {"a": 3.133, "c": 4.983}, "sites": [["Nb", "2d", "1/3", "2/3", 0.2504], ["C", "1a", 0, 0, 0]], "relaxed_in": "r²SCAN", "before_relaxation": {"source": "a calculated one from the Materials Project", "space_group": "P-3m1", "cell": {"a": 3.148, "c": 4.996}, "sites": [["Nb", "2d", "1/3", "2/3", 0.2514], ["C", "1a", 0, 0, 0]]}}, "values": {"formation_energy_eV_per_atom": -0.58, "energy_above_hull_meV_per_atom": 11, "cohesive_energy_eV_per_atom": 7.41, "band_gap_eV": 0.0, "states_at_fermi_level_per_eV_per_atom": 0.27, "unenhanced_sommerfeld_coefficient_mJ_per_K2_per_mol_of_atoms": 0.65, "density_g_per_cm3": 7.75, "volume_Å3_per_atom": 14.12, "magnetic_order": "none", "dimensions_of_bonding": 3, "is_polar": false, "nearest_neighbours_Å": {"Nb–C": 2.2}, "neighbours": {"Nb": "3 C at 2.20 Å and 12 Nb (6 at 3.08 and 6 at 3.13 Å)", "C": "6 Nb at 2.20 Å [CNb₆ octahedron]"}, "lowest_mixture_of_other_formulas": [{"formula": "Nb3C2", "space_group": "Fddd", "share_of_atoms": 0.833, "formation_energy_eV_per_atom": -0.631, "structure_is_from": "Alexandria"}, {"formula": "Nb", "share_of_atoms": 0.167}], "energy_above_that_mixture_meV_per_atom": -54}, "measured": ["Measured on NbC0.5 (alloy, orthorhombic): Sommerfeld coefficient 0.559 mJ/(K²·mol of atoms).", "Measured on NbC0.5 (alloy, orthorhombic): band gap 0 eV (a metal, no gap).", "Measured on Nb2C (hexagonal, P63/mmc): cohesive energy 8.1 eV per atom (atomization energy from thermochemical data at 298 K).", "Measured: density 7.85 g/cm³ (Mo2C type, x-ray).", "Measured on Nb2C (β): formation enthalpy -0.67359 eV/atom (298.15 K).", "Measured on Nb2C (phase not stated): formation enthalpy -0.656 eV/atom (298 K).", "Measured on Nb2C (hexagonal): formation enthalpy -0.6433 eV/atom (298 K)."], "notes_on_the_results": {"notes": ["Through its 3 C, Nb shares edges with 3 Nb, and corners with 9 Nb (Nb–C–Nb 91 to 180°).", "The crystal lies 11 meV per atom above another structure of this formula, one from the Materials Project in space group Pnma. That structure has a formation energy of −0.591 eV per atom and 14.1 Å³ per atom, and is listed with 12 atoms in its primitive cell. On its own mesh of k-points, that structure's gap is zero in r²SCAN. The Materials Project or the COD lists a sample in that space group.", "The relaxed crystal is itself among the listed phases, one from the Materials Project, and the Materials Project or the COD lists a sample in its space group.", "No lower state came from starting with parallel spins.", "It has no gap, as the valence and conduction bands overlap, by at least 0.69 eV."]}, "run_times": {"relaxation_and_ground_state": ["r²SCAN single point, 4 runs (3 atoms): from 3 s (243 k-points, spin-polarised) to 6 s (847 k-points, spin-polarised, light settings) on 4 vCPUs (AMD EPYC), summing to 19 s.", "r²SCAN relaxation (3 atoms, 1,125 k-points, 6 steps): 6 s on 4 vCPUs (AMD EPYC).", "r²SCAN relaxation (3 atoms, 6,048 k-points, 5 steps): 9 s on 16 vCPUs (AMD EPYC).", "r²SCAN single point with band energies, 3 runs (3 atoms, 1,352 k-points): from 4 s (bands at 34 k-points) to 6 s (bands at 21 k-points) on 4 vCPUs (AMD EPYC), summing to 15 s.", "r²SCAN single point with band energies (3 atoms, 1,352 k-points, bands at 1,995 k-points): 8 s on 16 vCPUs (AMD EPYC).", "Together these used 7.2 vCPU-minutes."]}}